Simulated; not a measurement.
{"formula": "Mn2As", "space_group": "P4/nmm", "property": "core-level shift in X-ray photoemission", "of": {"line": "As 3d", "reference": "arsenic, in space group 166"}, "method": {"name": "r²SCAN without spin–orbit coupling, with a core electron lifted to the Fermi level on one atom in a supercell of 96 atoms, and the valence electrons relaxed (ΔSCF). Our own script subtracts the reference crystal's result", "program": "VASP 6.6.1", "known_error": "Our only tests on magnets were ten lines of Fe, Co, Ni, NiO, Co₃Sn₂S₂, CuBi₂O₄ and VN (to which r²SCAN gives moments), of which divalent Cu's lay 1.5 eV below the measured one, and the others from 0.7 below to 0.4 above, while in ionic oxides without moments most lines were about 1 eV too high."}, "notes": ["A positive shift is a higher binding energy than the reference's. The initial-state part is from the level's depth in the ground state, and the screening part is positive where the hole is screened less well than in the reference. Satellites, vibrations and surfaces are left out.", "The level's depth is from the crystal's own cell, and the screening part from two runs of the supercell with the same settings, with the hole and without. There the hole's atom is a species of its own, and the others may have softer PAW files.", "The reference was calculated at its measured structure.", "The remaining notes are on the crystal's structure and ground state.", "r²SCAN can give a metal moments that are too large, or that the real one lacks, and can choose the wrong order.", "r²SCAN's large moments on Mn made several metals' volumes over 5% too large in our tests."], "caution": "Some of these results are doubtful; see the notes after them.", "structure": {"origin_choice": 2, "cell": {"a": 3.868, "c": 6.292}, "sites": [["Mn", "2a", 0.75, 0.25, 0], ["Mn", "2c", 0.25, 0.25, 0.328], ["As", "2c", 0.25, 0.25, 0.7322]], "relaxed_in": "r²SCAN", "starting_structure": "a measured one from the Crystallography Open Database"}, "values": {"binding_energy_from_the_fermi_level_eV": 40.96, "binding_energy_shift_eV": -0.74, "initial_state_part_eV": -0.69, "screening_part_eV": -0.05, "counted_from": "the Fermi level", "reference_counted_from": "the Fermi level"}, "ground_state": {"method": "r²SCAN", "program": "our DFT code", "energy_above_hull_meV_per_atom": 0, "magnetic_order": "antiferromagnetic", "kind_of_order_is_decided_in_this_method": false}, "notes_on_the_results": {"notes": ["The spins were started in the crystal's antiferromagnetic order. The reference, arsenic, is calculated with no moments allowed, so any shift includes what the moments themselves do.", "In the supercell of the reference, arsenic, the hole raises the Fermi level by 0.2 eV, so these energies may all be too low by up to that much.", "The remaining notes are on the crystal's structure and ground state.", "Its volume ends 6% larger than in the measured structure from which it began, which is beyond the usual error.", "The magnetic order is undecided, since the lowest states are too close to rank with confidence."]}, "run_times": {"this_property": ["VASP, r²SCAN ground state with its core levels, 2 runs: 33 s (2 atoms, 5,488 k-points) and 5.1 min (12 atoms, 486 k-points, spin-polarised) on 16 vCPUs (AMD EPYC).", "VASP, r²SCAN ΔSCF core-level binding energy from a ground state and a core-hole run, 2 runs: 2.6 min (32 atoms, 28 k-points) and 62 min (96 atoms, 3×3×3 k-mesh, spin-polarised) on 16 vCPUs (AMD EPYC).", "Together these used 19 vCPU-hours.", "Its runs, timed or not, include those on its reference."]}}